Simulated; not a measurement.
{"formula": "Ra2Am(BO3)2", "space_group": "C2/m", "property": "electric field gradients and quadrupole couplings", "method": {"name": "r²SCAN", "program": "dft", "known_error": "In our tests on 74 crystals, none a known magnet or with a U, 83 quadrupole couplings lay typically 10% from the measured ones, but small ones can be far off, and in four salts with nearly degenerate d orbitals Fe's Mössbauer splittings were mostly 1.6 to 3 times too large."}, "notes": ["The gradients are for atoms at rest. Vzz is the tensor's principal value of largest size. A coupling is the size of eQVzz/h, for the isotope's tabulated quadrupole moment Q (Stone, IAEA, INDC(NDS)-0833, 2021). A site's number counts its element's sites in the structure's order.", "Spin–orbit coupling is left out, which can move the gradients at and beside Am. In our tests it moved some heavy elements' by next to nothing, and Bi's in Bi₂Se₃ by over half.", "We haven't compared a gradient at Ra with measurement, so the known error doesn't cover it.", "The gradients are those of the magnetic state, whose order, uneven filling of the orbitals or slight distortion can give a site a gradient or an asymmetry that the structure's symmetry forbids. Where it makes a site's atoms differ, the largest is given. An NQR line leaves out the hyperfine field of that order, which would split it.", "The remaining notes are on the crystal's structure and ground state.", "Nearly all the compounds of Am and Ra from which the hull is built are copies of like elements' compounds, so a missing competing phase is likelier than usual.", "A partly filled 5f shell has several states in r²SCAN, and a calculation can end in one that is up to 0.1 eV per atom above the lowest, with another gap and another ranking of the magnetic orders. In our tests against measurement, r²SCAN bound trivalent americium too weakly, by about 0.8 eV for each Am atom, and tetravalent by 0.4. So it can make americium divalent where it really isn't.", "The ground state's moments on americium are the spins alone, without the orbital moments that spin–orbit coupling brings. In trivalent americium, the usual kind, the orbital moment cancels the spin, so americium may really have no moment.", "r²SCAN can give a metal moments that are too large, or that the real one lacks, and can choose the wrong order."], "caution": "Some of these results are doubtful; see the notes after them.", "values": {"sites": {"Ra": {"Vzz_1e21_V_per_m2": 28.2, "asymmetry": 0.13}, "Am": {"Vzz_1e21_V_per_m2": null}, "B": {"Vzz_1e21_V_per_m2": 2.58, "asymmetry": 0.04, "Vzz_axis": "at 89° to its shortest bond (to O)", "isotope": "11B", "quadrupole_coupling_size_MHz": 2.53, "highest_NQR_line_MHz": 1.27}, "O1": {"Vzz_1e21_V_per_m2": -5.9, "asymmetry": 0.67, "isotope": "17O", "quadrupole_coupling_size_MHz": 3.66, "highest_NQR_line_MHz": 1.02}, "O2": {"Vzz_1e21_V_per_m2": -5.82, "asymmetry": 0.68, "isotope": "17O", "quadrupole_coupling_size_MHz": 3.61, "highest_NQR_line_MHz": 1.01}}}, "structure": {"cell": {"a": 10.068, "b": 5.571, "c": 7.049, "beta": 120.08}, "sites": [["Ra", "4i", 0.2095, 0, 0.6862], ["Am", "2a", 0, 0, 0], ["B", "4i", 0.4421, 0, 0.2491], ["O", "4i", 0.2855, 0, 0.1711], ["O", "8j", 0.0212, 0.2848, 0.2844]], "relaxed_in": "r²SCAN", "starting_structure": "a guess, made by putting other elements into another crystal's structure, with its cell estimated from like compounds, by learned potentials and a fit to DFT's volumes"}, "ground_state": {"method": "r²SCAN", "program": "dft", "energy_above_hull_meV_per_atom": 4, "magnetic_order": "ferromagnetic", "kind_of_order_is_decided_in_this_method": false}, "notes_on_the_results": {"notes": ["In 10²¹ V/m², Vzz comes out as −25.4 (asymmetry 0.51) at Am. That isn't given as a value, since the f shell may be partly filled, and this calculation can't be relied on for which of its orbitals are filled.", "By Löwdin's projections, B's p orbital along the axis of Vzz holds 0.56 electrons, and the two across it 0.65 each on average. These counts move charge from anions to cations, so they compare only between sites with like neighbours, and to about 0.03 electron. In our tests an imbalance of under 0.2 electron followed the gradient poorly.", "At Ra, O1 and O2, a coarser mesh of k-points may change the gradient by up to a quarter, or by 0.04 × 10²¹ V/m² where it is small.", "The remaining notes are on the crystal's structure and ground state.", "The magnetic order is undecided, since the lowest states are too close to rank with confidence.", "r²SCAN puts the filled 5f levels of americium too high and the empty ones too low, which can close a gap, and then makes its magnetic order unreliable. Such salts are usually insulators, so the real crystal may well have a gap.", "Spin–orbit coupling takes the ground state's density of states at the Fermi level from 0.06 to 0.35 per eV per atom."]}, "run_times": {"this_property": ["r²SCAN single point with electric field gradients, 2 runs (11 atoms, spin-polarised): 66 s (480 k-points) and 86 s (1,152 k-points) on 16 vCPUs (Intel Xeon).", "r²SCAN single point (11 atoms, 480 k-points, spin-polarised): 37 s on 16 vCPUs (Intel Xeon).", "Together these used 50 vCPU-minutes."]}}